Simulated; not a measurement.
{"formula": "FeNbTe2", "space_group": "P2_1/c", "property": "relaxed structure and formation energy", "method": {"name": "r²SCAN+rVV10", "program": "dft", "known_error": "On layered crystals in our tests, it missed measured formation enthalpies by 0.08 eV per atom and volumes by 1.9% on average. Its competing phases and elements may have used one too. Put on one zero, their energies agreed within 0.13 meV per atom in nine of ten, but about one magnetic run in fifty ended in another state."}, "notes": ["The values with spin–orbit coupling rest on a further run, with no atom moved and the spins started along c. All the others leave it out.", "The hull is built from a list of measured and predicted phases of these elements, in the same method. Most of those were relaxed by a learned potential and then loosely by DFT, which in a few left the potential's cell as it was.", "In our tests the cohesive energies of 22 transition metals missed by 0.4 eV per atom on average, and a compound carries its elements' errors in proportion.", "The states at the Fermi level are averaged over about 0.1 eV.", "A label such as Te1 counts that element's sites, in the structure's order.", "The formation energy is relative to ferromagnetic bcc Fe, bcc Nb and trigonal Te.", "r²SCAN+rVV10 can give a metal moments that are too large, or that the real one lacks, and can choose the wrong order.", "r²SCAN puts the magnetic metals Cr, Fe and Co too low in energy beside many of their compounds, so this crystal's energy above the hull may be too high."], "caution": "Some of these results are doubtful; see the notes after them.", "values": {"formation_energy_eV_per_atom": -0.36, "energy_above_hull_meV_per_atom": 50, "cohesive_energy_eV_per_atom": 4.54, "band_gap_eV": 0.0, "states_at_fermi_level_per_eV_per_atom": 0.27, "unenhanced_sommerfeld_coefficient_mJ_per_K2_per_mol_of_atoms": 0.63, "density_g_per_cm3": 7.05, "volume_Å3_per_atom": 23.8, "magnetic_order": "ferrimagnetic", "kind_of_order_is_decided_in_this_method": false, "net_moment_μB_per_formula_unit": 1.99, "formation_energy_with_spin_orbit_eV_per_atom": -0.354, "band_gap_with_spin_orbit_eV": 0.0, "states_at_fermi_level_with_spin_orbit_per_eV_per_atom": 0.28, "dimensions_of_bonding": 2, "is_polar": false, "nearest_neighbours_Å": {"Fe–Fe": 2.38, "Fe–Te": 2.6, "Fe–Nb": 2.71}, "neighbours": {"Fe": "1 Fe at 2.38 Å, 4 Te at 2.60 to 2.66 Å and 4 Nb at 2.71 to 3.03 Å", "Nb": "4 Fe at 2.71 to 3.03 Å, 5 Te at 2.81 to 3.01 Å and 3 Nb (1 at 3.12 and 2 at 3.34 Å) [1 more Te at 3.84 Å]", "Te1": "2 Fe at 2.62 and 2.66 Å and 3 Nb (1 at 2.81, 1 at 2.82 and 1 at 3.01 Å)", "Te2": "2 Fe at 2.60 and 2.63 Å and 2 Nb at 2.83 and 2.85 Å"}, "lowest_mixture_of_other_formulas": [{"formula": "NbTe2", "space_group": "C2/m", "share_of_atoms": 0.75, "formation_energy_eV_per_atom": -0.547, "structure_is_from": "the Materials Project"}, {"formula": "Fe", "share_of_atoms": 0.25}], "energy_above_that_mixture_meV_per_atom": 50}, "measured": ["Measured at 293 K: a = 7.280 Å, b = 6.305 Å, c = 7.992 Å and β = 92.33° (Stepanova et al., Chemical Communications, 2024; COD 7132970). The relaxed volume is 3.9% larger. In the measured cell, the relaxed fractional coordinates put every atom within 0.07 Å of its measured place. One Fe atom's nearest Fe in the measured crystal lies at 2.46 Å, and in the relaxed one those two lie 2.38 Å apart. Either the calculation or the measurement may be at fault, since published coordinates are often much less sure than the cell.", "Measured: volume 22.91 Å³/atom (293 K, diffraction)."], "structure": {"cell": {"a": 7.404, "b": 6.357, "c": 8.1, "beta": 92.94}, "sites": [["Fe", "4e", 0.1066, 0.1394, 0.4933], ["Nb", "4e", 0.0216, 0.5277, 0.6913], ["Te", "4e", 0.2297, 0.7514, 0.9682], ["Te", "4e", 0.3092, 0.2394, 0.7534]], "relaxed_in": "r²SCAN+rVV10", "before_relaxation": {"source": "a measured one from the Crystallography Open Database", "space_group": "P2_1/c", "cell": {"a": 7.28, "b": 6.305, "c": 7.992, "beta": 92.33}, "sites": [["Fe", "4e", 0.1108, 0.1466, 0.4955], ["Nb", "4e", 0.0187, 0.5217, 0.6963], ["Te", "4e", 0.2309, 0.7484, 0.9708], ["Te", "4e", 0.318, 0.2428, 0.7526]]}}, "notes_on_the_results": {"notes": ["DFT reaches this structure both by itself and after a learned potential has taken the relaxation's first steps. No distortion of lower symmetry was looked for, except any that an order of spins or orbitals brings, so the crystal may be unstable against one.", "Through its 4 Te, Fe shares edges with 1 Fe and 4 Nb, and corners with 2 Fe (Fe–Te–Fe 110°) and 2 Nb. Through its 5 Te, Nb shares edges with 4 Fe and 3 Nb, and corners with 2 Fe and 2 Nb (Nb–Te–Nb 116°).", "The strongest bonds, judged by their lengths, form layers, and the shortest contact between those is Te–Te at 3.94 Å.", "Another structure of this formula, one from the Materials Project in space group Pmna, lies 14 meV per atom above the crystal.", "The magnetic order is undecided, since the lowest states are too close to rank with confidence.", "It has no gap, as the valence and conduction bands overlap, by at least 0.37 eV.", "With spin–orbit coupling it has no gap, as the valence and conduction bands, of both spins together, overlap by at least 0.35 eV. Without it there is none, as they overlap by at least 0.37 eV. The two overlaps come from different k-points, so a change in them needn't all be the coupling's."]}, "run_times": {"relaxation_and_ground_state": ["r²SCAN+rVV10 single point, 2 runs (16 atoms, spin-polarised): 58 s (32 k-points) and 62 s (24 k-points) on 4 vCPUs (Intel Xeon 6975P-C).", "r²SCAN+rVV10 single point (16 atoms, 120 k-points, spin-polarised, light settings): 42 s on 16 vCPUs (AMD EPYC).", "r²SCAN+rVV10 relaxation, 8 runs (spin-polarised): from 32 s (16 atoms, 240 k-points, 2 steps) to 3.2 min (32 atoms, 60 k-points, 9 steps) on 16 vCPUs, summing to 13 min.", "r²SCAN+rVV10 relaxation (16 atoms, 48 k-points, spin-polarised, 6 steps): 5 s on one H100 GPU.", "r²SCAN+rVV10 single point, 19 runs (light settings): from 9 s (16 atoms, 120 k-points) to 62 s (32 atoms, 60 k-points, spin-polarised) on 16 vCPUs (AMD EPYC), summing to 11 min.", "r²SCAN+rVV10 single point with band energies, 3 runs (16 atoms, 240 k-points, spin-polarised): from 50 s (bands at 61 k-points) to 73 s (bands at 198 k-points) on 16 vCPUs (AMD EPYC), summing to 3.0 min.", "r²SCAN+rVV10 single point with density of states (16 atoms, 54 k-points, 432-point k-mesh for the density of states, spin-polarised): 47 s on 16 vCPUs (AMD EPYC).", "r²SCAN+rVV10+SOC single point with density of states (16 atoms, 54 k-points, 432-point k-mesh for the density of states): 11 min on 16 vCPUs (AMD EPYC).", "r²SCAN+rVV10+SOC single point with band energies (16 atoms, 54 k-points, bands at 23 k-points): 5.6 min on 16 vCPUs (AMD EPYC).", "Together these used 12 vCPU-hours and 5 s of an H100."]}}